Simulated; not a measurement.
{"formula": "ZnCoF6", "space_group": "R-3", "property": "quasiparticle band gap", "method": {"name": "G₀W₀ from r²SCAN, without phonons or spin–orbit coupling, but for the values that name the coupling", "program": "VASP 6.6.1", "known_error": "In our tests on 16 magnetic insulators of 3d metals, G₀W₀ from r²SCAN missed the measured gap, mostly an optical one, by 0.35 eV on average and by 1.1 at worst, and was usually too narrow."}, "notes": ["The d orbitals of Co are filled as in the ground state, but neither r²SCAN nor G₀W₀ has a U.", "Whether the gap is direct is judged in the zone of the magnetic cell, which is twice as large as the crystal's primitive cell and folds its bands.", "Excitations within a partly filled d shell can absorb light far below this gap.", "VASP gives the quasiparticle levels, in the ground state's magnetic order, and our own scripts extrapolate them in k-points and basis and interpolate them between k-points.", "The remaining notes are on the crystal's structure and ground state.", "r²SCAN+U can choose the wrong magnetic order, or give one to a crystal that really has none."], "structure": {"cell": {"a": 4.887, "c": 13.047}, "sites": [["Zn", "3a", 0, 0, 0], ["Co", "3b", 0, 0, 0.5], ["F", "18f", 0.0201, 0.3097, 0.5787]], "relaxed_in": "r²SCAN+U (U = 2.3 eV on Co)", "starting_structure": "a calculated one from the Materials Project"}, "values": {"band_gap_eV": 2.66, "gap_type": "indirect, but nearly direct", "least_direct_gap_eV": 2.75, "numerical_error_eV": 0.11, "band_gap_with_spin_orbit_eV": 2.64, "band_gap_in_r²SCAN_eV": 0.95, "quasiparticle_weight_at_valence_top": 0.65, "quasiparticle_weight_at_conduction_bottom": 0.63}, "ground_state": {"method": "r²SCAN+U", "program": "our DFT code", "energy_above_hull_meV_per_atom": 0, "band_gap_eV": 2.02, "magnetic_order": "antiferromagnetic"}, "notes_on_the_results": {"notes": ["By their charge within the atoms' spheres, the states at the top are 58% Co d and 33% F p, and those at the bottom 78% Co d and 15% F p. In these runs r²SCAN's own gap is 0.95 eV. The electrons' permittivity ε∞, in the RPA on r²SCAN's orbitals, is 3.6 on the finest mesh. The quasiparticles' weights Z are 0.65 at the top and 0.63 at the bottom.", "Convergence: meshes of 8 and 16 k-points, with the screening and the empty bands cut off at 100 eV, put the two edge states 2.91 eV apart. Extrapolating the mesh changes that by +0.03 eV, and extrapolating the basis by −0.27 eV. These steps are numerical, and only their sum is G₀W₀'s gap. The basis's effect was found on a coarse mesh, with cutoffs of up to 330 eV, and carried to these states by a fit on their orbitals. The gap's numerical error is about ±0.11 eV, mostly from the basis.", "With spin–orbit coupling and the spins along c, the gap is 2.64 eV. The shifts are those of like states in self-consistent r²SCAN+U, at the edges' k-points and others near them in energy. That run has a U of 4 eV, starts from the collinear filling of the d orbitals, and tries no other."]}, "run_times": {"this_property": ["Our DFT code, r²SCAN+U single point with band energies (16 atoms, 256 k-points, bands at 2 k-points, spin-polarised): 11 s on 16 vCPUs (Intel Xeon)."]}}